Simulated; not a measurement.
{"formula": "Zr2S", "space_group": "Pnnm", "property": "surface energy and work function", "of": {"face": "(1 1 0)", "terminations": ["Zr, with Zr at 0.09 Å and Zr at 0.47 Å beneath it as cut", "Zr, with Zr at 0.47 Å and S at 0.84 Å beneath it as cut"]}, "method": {"name": "r²SCAN on a slab", "program": "dft", "known_error": "In our r²SCAN tests, work functions were 0.2 eV too low on average and up to 0.7 (37 faces of 16 crystals), and five elements' mean surface energies within 21% of measurement; compounds' are untested."}, "notes": ["The surface stress is rough: in our test on one face of a metal, it went from 0.8 to 1.9 N/m with the mesh and the thickness.", "The slab's two sides differ, so its energy and stress are their means, and any pair of numbers is in the order of the terminations.", "The slab is bare and stoichiometric. A learned potential (PET-OMat) chose its cut and starting positions, from which r²SCAN relaxed it, with its middle held. A reconstruction may have been missed, and no other thickness was tried."], "structure": {"cell": {"a": 12.366, "b": 15.341, "c": 3.542}, "sites": [["Zr", "4g", 0.0335, 0.1095, 0], ["Zr", "4g", 0.0863, 0.5817, 0], ["Zr", "4g", 0.2981, 0.7043, 0], ["Zr", "4g", 0.3438, 0.475, 0], ["Zr", "4g", 0.3745, 0.9191, 0], ["Zr", "4g", 0.4247, 0.2511, 0], ["S", "4g", 0.0772, 0.2907, 0], ["S", "4g", 0.1808, 0.8483, 0], ["S", "4g", 0.2531, 0.0792, 0]], "relaxed_in": "r²SCAN", "starting_structure": "a calculated one from the Materials Project", "slab": {"atoms": 72, "thickness_A": 19.3, "surface_cell": {"a": 3.54, "b": 19.7, "gamma": 90.0}}}, "values": {"mean_surface_energy_J_per_m2": 1.67, "work_function_eV": [3.43, 3.22], "mean_tensile_surface_stress_averaged_over_directions_N_per_m": 1.9, "outer_atoms_move_out_from_slab_middle_A": [{"Zr": -0.09}, {"Zr": -0.24}]}, "ground_state": {"method": "r²SCAN", "program": "dft", "energy_above_hull_meV_per_atom": 0, "magnetic_order": "none"}, "notes_on_the_results": {"notes": ["The cut breaks 30.1 Zr–Zr (3.10 to 3.60 Å) and 12.9 Zr–S (2.64 to 2.81 Å) bonds per nm², besides 2.9 Zr–S (3.38 Å) contacts, for the two new faces together.", "Another cut of this face gives 1.55 J/m², as the mean of its two sides."]}, "run_times": {"this_property": ["The learned potential PET-OMat, first guess at the structure, which DFT may not use (36 atoms): 10 s on 4 vCPUs (Intel Xeon).", "The learned potential PET-OMat, screening and relaxations of candidate slabs, 4 runs: from 45 s (at most 112 atoms, 1 face) to 6.1 min (at most 112 atoms, 11 faces) on 16 vCPUs, summing to 10 min.", "r²SCAN relaxation in a fixed cell, 4 runs (cell with vacuum): from 49 s (36 atoms, 33 k-points, 6 steps) to 4.1 min (72 atoms, 22 k-points, 7 steps) on 16 vCPUs (AMD EPYC), summing to 9.4 min.", "r²SCAN single point, 7 runs: from 56 s (36 atoms, 400 k-points) to 3.9 min (72 atoms, 48 k-points, cell with vacuum) on 16 vCPUs (AMD EPYC), summing to 13 min.", "Together these used 8.6 vCPU-hours.", "These runs were for 4 cuts of its faces together."]}}